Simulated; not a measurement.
{"formula": "Ge4SeS3", "space_group": "P-1", "property": "a dopant's or impurity's charge states, levels and formation energy", "of": {"defect": "Sb on Ge's site", "site": ["Ge", "2i", 0.3783, 0.2491, 0.8775]}, "series": ["Guests on Ge's site in Ge4SeS3 (P-1)", "Sb on Ge's site in different crystals"], "results": {"r²SCAN+rVV10": {"method": {"name": "r²SCAN+rVV10 supercell at one k-point, searched from several starting structures in PBEsol, corrected for its size, and set against HSE06's band edges, with the energies of the states that are stable or nearly so from a larger supercell of 144 atoms at four k-points", "program": "VASP 6.6.1 for the supercells and the alignment of the band edges, and our DFT code for the host's permittivities, gap in HSE06 and competing phases, with our own scripts for the search, the relaxations and the size correction", "known_error": "As it's run here, 16 levels of single donors were 0.12 eV from measured ones on average, or 39% of their mean depth. It gave no value for 4 more, which may be the harder ones. The tests of the method as it's run here weren't blind: the calculation, and our rules for which values count, were refined after results on those cases had been seen, though nothing was fitted to them. With earlier builds and no larger supercell, a blind test missed our pass mark on 20 donors, whose depths were 0.15 eV from measured ones on average (75% of the mean depth). Formation energies were checked only for 8 interstitial 3d metals in Si, and were 0.43 eV (16%) from measured ones on average, and mostly too low.", "formation_energies": "They are VASP's, all lowered by 0.01 eV, which is our DFT code's difference from it on single points at a charge of +1, each with its own elements. That is because VASP's PAW files here are lighter."}, "values": {"host_band_gap_in_HSE06_eV": 1.62, "stable_charges": [1, -1], "transition_levels": [{"charges": "+1/-1", "above_valence_band_eV": 1.18, "below_conduction_band_eV": 0.44}], "formation_energy_with_fermi_level_at_valence_band_top_eV": {"+1": -0.22, "0": 1.25, "-1": 2.13}, "formation_energy_with_fermi_level_in_mid_gap_eV": 0.59, "growth_for_these_energies": {"favours_the_defect": "most", "chemical_potentials_from_elements_at_0_K_eV": {"Sb": 0.0, "Ge": 0.0}, "in_equilibrium_with": ["the phases into which the crystal would decompose, in its place", "elemental Ge", "elemental Sb"]}}, "bader_charges": {"method": "Bader's partition of r²SCAN+rVV10's density in our DFT code, on VASP's structures and spins, in units of e. They are usually much smaller than formal charges.", "by_the_cell's_charge": {"+1": {"guest": 1.23, "atom_that_it_replaces": 0.86, "nearest_neighbours": [{"element": "S", "count": 3, "mean_charge": -0.83, "in_the_perfect_crystal": -0.86}]}, "−1": {"guest": 0.71, "atom_that_it_replaces": 0.86, "nearest_neighbours": [{"element": "Ge", "count": 2, "mean_charge": 0.72, "in_the_perfect_crystal": 0.83}, {"element": "S", "count": 3, "mean_charge": -0.86, "in_the_perfect_crystal": -0.86}]}}}, "second_code": {"method": "Our DFT code repeated the stable states in r²SCAN+rVV10 as single points on VASP's structures and spins, with its own PAW files and its own energies of the elements. It then searched each for a lower electronic state, with the spin free and the atoms held. The structures, the band edges, any change in a larger supercell and any hydrogen-like estimate are taken from the first calculation, so those aren't checked.", "levels_above_valence_band": {"(+1/−1)": {"VASP_eV": 1.18, "dft_eV": 1.19, "difference_as_percent_of_the_gap": 1.2}}, "formation_energy_from_the_elements_in_mid_gap": {"VASP_eV": 0.59, "dft_eV": 0.59, "difference_as_percent": -0.8}, "search_by_charge": {"+1": "It found no state more than 0.05 eV lower.", "−1": "It found no state more than 0.05 eV lower."}}}, "HSE06": {"method": {"name": "HSE06 supercell at one k-point, with the atoms relaxed from where r²SCAN+rVV10 left them after a search in PBEsol, and corrected for its size, with r²SCAN+rVV10's changes of energy in a larger supercell of 144 atoms at four k-points", "program": "Our DFT code, after the semilocal runs in VASP 6.6.1, with our own scripts for the search, the relaxations and the size correction", "known_error": "As it's run here, 19 levels of single donors were 0.10 eV from measured ones on average, or 32% of their mean depth. It gave no value for 1 more, which may be the harder ones. The tests of the method as it's run here weren't blind: the calculation, and our rules for which values count, were refined after results on those cases had been seen, though nothing was fitted to them. With an earlier build of VASP, no larger supercell and the atoms held, a blind test missed our pass mark on 20 donors, whose depths were 0.13 eV from measured ones on average (59% of the mean depth)."}, "values": {"host_band_gap_eV": 1.64, "stable_charges": [1, -1], "transition_levels": [{"charges": "+1/-1", "above_valence_band_eV": 1.21, "below_conduction_band_eV": 0.42}]}}, "DD-RSH-CAM": {"method": {"name": "DD-RSH-CAM supercell at one k-point, with the atoms relaxed from where r²SCAN+rVV10 left them after a search in PBEsol, and corrected for its size, with r²SCAN+rVV10's changes of energy in a larger supercell of 144 atoms at four k-points", "program": "Our DFT code, after the semilocal runs in VASP 6.6.1, with our own scripts for the search, the relaxations and the size correction", "known_error": "As it's run here, 20 levels of single donors were 0.15 eV from measured ones on average, or 50% of their mean depth, and mostly too deep. The tests of the method as it's run here weren't blind: the calculation, and our rules for which values count, were refined after results on those cases had been seen, though nothing was fitted to them. With an earlier build of VASP, no larger supercell and the atoms held, a blind test missed our pass mark on 17 donors, whose depths were 0.19 eV from measured ones on average (79% of the mean depth)."}, "values": {"host_band_gap_eV": 1.57, "stable_charges": [1, -1], "transition_levels": [{"charges": "+1/-1", "above_valence_band_eV": 1.19, "below_conduction_band_eV": 0.38}]}}}, "agreement": "The functionals r²SCAN+rVV10, HSE06 and DD-RSH-CAM agree that this defect can turn positive (a donor level) or negative (an acceptor level), and that it is stable at a charge of +1 and −1. A level counts here however deep it is, and needn't dope the crystal. The one level that can be compared is (+1/−1): r²SCAN+rVV10, HSE06 and DD-RSH-CAM put it 73%, 74% and 76% of the way up their gaps, and differ by 3% of the gap. These results aren't independent: the hybrids start from r²SCAN+rVV10's structures and spins, or from each other's, and try no other charge, and r²SCAN+rVV10 takes HSE06's band edges.", "formation_energy_from_the_elements_in_mid_gap": {"about": "The guest comes from its element at 0 K, and any atom that it replaces returns to its own, so no compound limits their chemical potentials. The Fermi level is in the middle of HSE06's gap, and each method has its own lowest charge there. The elements have r²SCAN's structures and magnetic orders in each method, but for weak moments and moves worth under 0.05 eV, and any change that r²SCAN found in a larger supercell is added in each. Unless it's noted otherwise, the r²SCAN and rev-vdW-DF2 values are VASP's, shifted by our DFT code's difference from it on single points in r²SCAN. The HSE06 value comes from the same code and supercells as its levels, with no dispersion forces. The rev-vdW-DF2 value comes from single points in VASP on r²SCAN's structures and spins, at each charge within 0.5 eV of the lowest in r²SCAN. HSE06's and rev-vdW-DF2's formation energies haven't been checked against measurements.", "r²SCAN+rVV10": {"program": "VASP, shifted towards our DFT code", "charge": 1, "energy_eV": 0.59}, "HSE06": {"program": "our DFT code", "charge": 1, "energy_eV": 0.62, "by_charge_with_fermi_level_at_valence_band_top_eV": {"+1": -0.2, "−1": 2.23}}, "rev-vdW-DF2": {"program": "VASP, shifted towards our DFT code", "charge": 1, "energy_eV": 0.71}, "agreement": {"on_the_sign": "they agree", "spread_eV": 0.12, "spread_as_percent_of_the_mean_size": 19}}, "explaining_quantities": {"about": "These are for the first supercell, and the charges that came out stable, except those whose energy is only an estimate. Each functional relaxes from the last one's structure, and stops once it's predicted to gain under 8 meV more (16 in r²SCAN, after its first step), so distances may be a few hundredths of an Å off its own minimum, or still the last one's. One k-point can split bonds that should be equal, by as much as 6% for a soft centre in a narrow gap, and so a splitting of that size doesn't show a real distortion. A guest's move off its site may be false too. Orbitals are Kohn–Sham ones at the supercell's one k-point, which misses the band edges, and count from that functional's own valence-band top with no correction for the cell's charge, so they aren't transition levels. The nearest atoms needn't all be bonded.", "host_band_edges_on_r²SCAN+rVV10's_structure_with_the_mean_potentials_aligned": {"r²SCAN+rVV10": {"valence_band_top_eV": 0.0, "conduction_band_bottom_eV": 1.24}, "HSE06": {"valence_band_top_eV": -0.19, "conduction_band_bottom_eV": 1.43}}, "host_static_permittivity_in_r²SCAN_principal_values": [16.8, 17.2, 20.9], "r²SCAN+rVV10": {"moments_and_shares": "within VASP's atomic spheres", "nearest_atoms_of_the_replaced_atom_Å": {"S": [2.44, 2.44, 2.45]}, "by_charge": {"+1": {"no_atom_moved_in_this_functional": true, "nearest_atoms_Å": {"S": [2.5, 2.51, 2.54]}, "guest_off_its_site_Å": 0.04, "largest_move_of_a_host_atom_Å": 0.09, "the_cell's_moment_μB": 0, "highest_filled_orbital": {"eV": -0.25, "percent_on_the_guest": 0}, "lowest_empty_orbital": {"eV": 1.19, "percent_on_the_guest": 11}}, "-1": {"nearest_atoms_Å": {"S": [2.56, 2.6, 2.99], "Ge": [2.8, 3.01]}, "guest_off_its_site_Å": 0.74, "largest_move_of_a_host_atom_Å": 0.3, "the_cell's_moment_μB": 0, "highest_filled_orbital": {"eV": 0.46, "percent_on_the_guest": 26}, "lowest_empty_orbital": {"eV": 1.31, "percent_on_the_guest": 5}}}}, "HSE06": {"moments_and_shares": "Hirshfeld's and Voronoi's, in our DFT code", "nearest_atoms_of_the_replaced_atom_Å": {"S": [2.43, 2.44, 2.44]}, "by_charge": {"+1": {"nearest_atoms_Å": {"S": [2.49, 2.49, 2.52]}, "guest_off_its_site_Å": 0.04, "largest_move_of_a_host_atom_Å": 0.09, "the_cell's_moment_μB": 0, "highest_filled_orbital": {"eV": -0.26, "percent_on_the_guest": 0}, "lowest_empty_orbital": {"eV": 1.6, "percent_on_the_guest": 9}}, "-1": {"nearest_atoms_Å": {"S": [2.54, 2.57, 3.01], "Ge": [2.77, 3.08]}, "guest_off_its_site_Å": 0.74, "largest_move_of_a_host_atom_Å": 0.3, "the_cell's_moment_μB": 0, "highest_filled_orbital": {"eV": 0.41, "percent_on_the_guest": 26}, "lowest_empty_orbital": {"eV": 1.71, "percent_on_the_guest": 4}}}}, "DD-RSH-CAM": {"moments_and_shares": "Hirshfeld's and Voronoi's, in our DFT code", "nearest_atoms_of_the_replaced_atom_Å": {"S": [2.44, 2.44, 2.45]}, "by_charge": {"+1": {"nearest_atoms_Å": {"S": [2.49, 2.5, 2.53]}, "guest_off_its_site_Å": 0.04, "largest_move_of_a_host_atom_Å": 0.09, "the_cell's_moment_μB": 0, "highest_filled_orbital": {"eV": -0.25, "percent_on_the_guest": 0}, "lowest_empty_orbital": {"eV": 1.55, "percent_on_the_guest": 9}}, "-1": {"nearest_atoms_Å": {"S": [2.55, 2.58, 3.0], "Ge": [2.8, 3.07]}, "guest_off_its_site_Å": 0.72, "largest_move_of_a_host_atom_Å": 0.3, "the_cell's_moment_μB": 0, "highest_filled_orbital": {"eV": 0.42, "percent_on_the_guest": 25}, "lowest_empty_orbital": {"eV": 1.66, "percent_on_the_guest": 4}}}}}, "structure": {"host": {"relaxed_in": "r²SCAN+rVV10", "relaxed_by": "our DFT code", "cell": {"a": 5.773, "b": 5.773, "c": 11.269, "alpha": 101.96, "beta": 101.63, "gamma": 101.46}, "sites": [["Ge", "2i", 0.1141, 0.2519, 0.1172], ["Ge", "2i", 0.2436, 0.6238, 0.6297], ["Ge", "2i", 0.2426, 0.8629, 0.371], ["Ge", "2i", 0.3783, 0.2491, 0.8775], ["Se", "2i", 0.299, 0.2985, 0.3499], ["S", "2i", 0.1939, 0.2135, 0.657], ["S", "2i", 0.2077, 0.6946, 0.1495], ["S", "2i", 0.2966, 0.8087, 0.8512]], "starting_structure": "an ordered model of a disordered alloy, made by putting other elements into a structure from the Materials Project or the Crystallography Open Database and relaxing it with the learned potential PET-OMat"}, "defect_in_r²SCAN+rVV10": {"supercell_vectors_Å": [[2.353, -11.303, 0.0], [-11.546, -0.059, -0.001], [-3.515, 2.827, -10.665]], "the_16_nearest_atoms_from_the_guest_by_charge_Å": {"+1": [["S", 0.1, -2.48, -0.34], ["S", 2.45, 0.43, -0.34], ["S", -0.55, 0.4, -2.45], ["S", 1.31, -1.12, 2.81], ["Ge", -2.11, -0.7, 2.55], ["Ge", 0.23, 2.14, 2.62], ["S", -1.05, 3.2, -0.34], ["S", -3.37, 0.37, -0.35], ["Ge", -2.32, -2.89, 0.02], ["Ge", 2.34, 2.89, 0.01], ["S", -2.16, 1.72, 2.87], ["Ge", -0.67, 2.84, -2.72], ["Ge", 2.89, 0.04, -2.76], ["Ge", -2.95, 0.02, -2.72], ["Ge", 0.53, -2.89, -2.77], ["Ge", -3.44, 2.79, 0.01]], "-1": [["S", -0.67, -0.19, -2.47], ["S", 2.55, -0.44, -0.32], ["Ge", 2.0, 1.97, -0.04], ["S", -1.38, 2.61, -0.45], ["Ge", 0.1, 1.38, 2.68], ["S", 0.09, -3.3, -0.33], ["S", -3.52, -0.28, -0.37], ["Ge", -2.2, -1.43, 2.42], ["S", 1.2, -1.87, 2.81], ["Ge", -0.89, 2.21, -2.81], ["S", -2.29, 1.0, 2.87], ["Se", 1.65, 2.46, -2.51], ["Ge", 2.8, -0.69, -2.71], ["Ge", -3.05, -0.66, -2.71], ["Ge", -2.23, -3.58, -0.01], ["Ge", -3.74, 2.16, -0.11]]}}}, "notes": {"on all the methods": ["Charges from +3 to −1 were calculated, in a supercell of 64 atoms whose images lie 11.5 Å apart. There, at one mean-value k-point, away from Γ, VASP relaxed 86 defect structures with PBEsol, and then, with r²SCAN+rVV10, the best at each charge that the defect held. A relaxation stops, often at its first step in the second functional, once it is predicted to gain under 4 meV more in the first or 8 meV in the second (16 after its first step), and that gain is counted. One that runs out of steps may have up to 50 meV left. The size correction (after Kumagai and Oba) uses a static permittivity of 17 to 21 by axis. Of the structures in PBEsol, 20 began from random distortions on the reported site, at charges of +1, 0 and −1. Where PBEsol left other forms near the best there, the lowest few were relaxed in r²SCAN+rVV10 too. Last, four in PBEsol began from the best structure of a nearby charge. That stage found no clearly lower state that is counted. Each of three sites of Ge had its own search through the charges. The numbers here are for the site Ge4, on which the defect costs least in r²SCAN+rVV10, to within 0.05 eV, at a charge of −1. Of the four sites that Ge has, only three were calculated.", "The levels on the other sites are only for information, and are from r²SCAN+rVV10's energies in the first supercell, counted from HSE06's valence-band top. On Ge1 it costs 0.04 eV less in mid-gap, and has (+1/0) at 1.43 eV. On Ge3 it costs 0.01 eV less in mid-gap, and has (+1/−1) at 1.21 eV.", "Only the nearest neighbours are listed, so longer bonds may be left out.", "An element's sites are numbered in the order in which the structure lists them.", "Every value leaves out spin–orbit coupling, which in r²SCAN+rVV10 hardly changes the host's gap.", "The host was relaxed with its symmetry kept. On a coarser k-mesh that both codes took, VASP's gap with the supercell's PAW files differs from our DFT code's in HSE06 by +0.005 eV (+0.3%), and in DD-RSH-CAM by +0.045 eV (+2.9%). The conduction-band bottom is set by our DFT code's gap, so depths below it from VASP's cells would change by as much against VASP's own.", "DD-RSH-CAM's share of exact exchange comes from the electronic permittivity in r²SCAN, and wasn't made self-consistent. Fitted to the screening in the random-phase approximation on r²SCAN's bands, its inverse range is 1.26 Å⁻¹.", "The search can still miss a lower structure. In 91 settled defects of a random sample, twelve further random starting structures at each charge that they held lowered the least energy at some Fermi level by over 0.1 eV in 11, in r²SCAN's first supercell. The median of those falls was 0.4 eV (17% of the gap), and the largest 1.9 eV. Counting unstable charges too, 27 of 424 states fell by over 0.1 eV. This record's values include no such further random structures.", "To scale any error here, 0.1 eV is 6.2% of this crystal's gap in HSE06. The tests and other runs of ours that the methods' notes cite mostly used earlier builds of the programs."], "on r²SCAN+rVV10": ["Aligned by the mean electrostatic potential, HSE06's valence-band top lies 0.19 eV below r²SCAN+rVV10's, and its conduction-band bottom 0.19 eV above r²SCAN+rVV10's, whose gap is 1.24 eV with the supercell's settings. Unless it is said below, a deep level stays put while those edges move, so its depth changes by that edge's shift.", "With r²SCAN+rVV10, VASP also relaxed the states that are stable or nearly so in a larger supercell, of 144 atoms whose images lie 15.3 Å apart, and corrected them likewise. That changed their energies by −0.01 eV at +1, +0.04 eV at 0 and 0.00 eV at −1. In that cell they and the perfect crystal were last relaxed with four k-points in place of one, which by itself changed their energies by up to 0.01 eV, except that a state with a trapped or a widely spread carrier kept one, and takes that change from a state without it. The results include those changes, while the structures and the relaxation that follows a capture are the first cell's. Any other charge takes the change of the nearest one that was repeated. Counting from the valence-band top, the first cell alone gave (+1/−1) at 1.17 eV.", "The level (+1/−1) takes more than one electron at once (negative U), and there the charge 0 lies 0.29 eV higher.", "At a charge of +1, it has 3 S at 2.50 to 2.54 Å, where Ge had 3 S at 2.44 Å. At a charge of −1, it has 3 S at 2.56 to 2.99 Å and 2 Ge at 2.80 to 3.01 Å, where Ge had 3 S at 2.44 Å (of which 1 S is now 3.32 Å away), and lies 0.7 Å off the site.", "These energies put the crystal 27 meV per atom above its competing phases of other formulas, which is within the functional's error, so it is taken as level with them, which narrows the chemical potentials' range or fixes them.", "The following capture's numbers are only for information, and aren't settled, since a carrier has a wide orbital, which so small a cell confines. At a charge of −1 the defect can capture a hole from the valence-band top, which frees 0.88 eV. The atoms then move, by 9.3 amu^½ Å in mass-weighted distance. Any error in HSE06's gap passes into these energies. This capture is at the level (0/−1), 0.88 eV above the valence-band top and 0.73 eV below the conduction-band bottom. That isn't among the levels above, since the state at a charge of 0 misses being stable by 0.29 eV where it comes nearest. In that state, with one unpaired electron, it has 3 S at 2.55 to 2.59 Å, where Ge had 3 S at 2.44 Å.", "With the Fermi level at the valence-band top, the formation energy is 1.58 eV at a charge of +3. By these runs that charge is never stable, and in a larger cell the defect may not keep it.", "With the Fermi level less than 0.22 eV above the valence-band top its energy is below zero, so it would form until it had pushed the Fermi level back.", "The chemical potentials rest on energies at 0 K in r²SCAN+rVV10, by our DFT code, of the elements, the host and any competing phases, each relaxed within its symmetry and searched for lower magnetic states in small cells. Those phases were picked from lists of known and predicted crystals by earlier calculations and learned potentials' estimates, so one may have been missed. Unmeasured cells that seem to be only the host with a little of the guest weren't counted."], "on HSE06": ["Our DFT code then relaxed the perfect cell and four of the defect's structures in HSE06, on the same lattice but without dispersion forces. The perfect cell's atoms moved by up to 0.02 Å, which gained 0.02 eV, and the defect's structures were given the same moves beforehand. The valence-band top and the gap of 1.64 eV are HSE06's by our DFT code for the crystal's own cell, whose atoms were relaxed likewise, but on a k-mesh and with its symmetry kept. That widened the gap by 0.02 eV.", "At each structure's end our DFT code searched for a lower electronic state, with the net spin free. The atoms were held in that search, so it can miss a state that is lower only once they have moved. For the states that count it found none more than 0.03 eV lower.", "With r²SCAN+rVV10, VASP also relaxed the states that are stable or nearly so in a larger supercell, of 144 atoms whose images lie 15.3 Å apart, and corrected them likewise. That changed their energies by −0.01 eV at +1, +0.04 eV at 0 and 0.00 eV at −1. In that cell they and the perfect crystal were last relaxed with four k-points in place of one, which by itself changed their energies by up to 0.01 eV, except that a state with a trapped or a widely spread carrier kept one, and takes that change from a state without it. HSE06 wasn't run in that cell, and its energies at those charges are given the same changes. Any other charge takes the change of the nearest one that was repeated.", "As the Fermi level rises through the gap, the defect's charge goes from +1 to −1. (+1/−1) lies 1.21 eV above the valence-band top and 0.42 eV below the conduction-band bottom. It takes more than one electron at once (negative U), and there the charge 0 lies 0.17 eV higher.", "Counting from the valence-band top, the study from r²SCAN+rVV10's energies, in HSE06's gap of 1.62 eV on r²SCAN's structure, has (+1/−1) at 1.18 eV.", "At a charge of +1, it has 3 S at 2.49 to 2.52 Å, where Ge had 3 S at 2.43 Å. At a charge of −1, it has 3 S at 2.54 to 3.01 Å and 2 Ge at 2.77 to 3.08 Å, where Ge had 3 S at 2.43 Å (of which 1 S is now 3.34 Å away), and lies 0.7 Å off the site.", "The defect's own relaxation in HSE06 gained 0.02 eV at +3, 0.01 eV at +1, 0.02 eV at 0 and 0.04 eV at −1.", "The following capture's numbers are only for information, and aren't settled, since one of its two states isn't counted as stable. At a charge of −1 the defect can capture a hole from the valence-band top, which frees 1.04 eV. The atoms then move, by 9.4 amu^½ Å in mass-weighted distance, and give 0.52 eV to phonons, so the emission peaks at 0.52 eV. Of that relaxation, 0.06 eV is the correction for the cell's size, mostly for the ions' polarisation beyond it. The motion and its forces are only those within the cell. By the forces that set off that motion, the phonons' mean energy is 16 meV, and so the Huang–Rhys factor is 33. That makes the band 0.21 eV wide at half its height in the cold, and 0.39 eV at 300 K. The two states' parabolas cross 0.13 eV up, which is the classical barrier to capture without light. Any error in HSE06's gap passes into these energies. This capture is at the level (0/−1), 1.04 eV above the valence-band top and 0.60 eV below the conduction-band bottom. That isn't among the levels above, since the state at a charge of 0 misses being stable by 0.17 eV where it comes nearest. In that state, with one unpaired electron, it has 3 S at 2.54 to 2.58 Å, where Ge had 3 S at 2.43 Å."], "on DD-RSH-CAM": ["Our DFT code then relaxed the perfect cell and four of the defect's structures in DD-RSH-CAM, on the same lattice but without dispersion forces. The perfect cell's atoms moved by up to 0.01 Å, which gained 0.01 eV, and the defect's structures were given the same moves beforehand. The valence-band top and the gap of 1.57 eV are DD-RSH-CAM's by our DFT code for the crystal's own cell, whose atoms were relaxed likewise, but on a k-mesh and with its symmetry kept. That widened the gap by 0.01 eV. DD-RSH-CAM's share of exact exchange falls from 100% at short range to 9% at long range, which is the inverse of the crystal's electronic permittivity, and is half way between at 0.4 Å.", "At each structure's end our DFT code searched for a lower electronic state, with the net spin free. The atoms were held in that search, so it can miss a state that is lower only once they have moved. For the states that count it found none more than 0.03 eV lower.", "With r²SCAN+rVV10, VASP also relaxed the states that are stable or nearly so in a larger supercell, of 144 atoms whose images lie 15.3 Å apart, and corrected them likewise. That changed their energies by −0.01 eV at +1, +0.04 eV at 0 and 0.00 eV at −1. In that cell they and the perfect crystal were last relaxed with four k-points in place of one, which by itself changed their energies by up to 0.01 eV, except that a state with a trapped or a widely spread carrier kept one, and takes that change from a state without it. DD-RSH-CAM wasn't run in that cell, and its energies at those charges are given the same changes. Any other charge takes the change of the nearest one that was repeated.", "As the Fermi level rises through the gap, the defect's charge goes from +1 to −1. (+1/−1) lies 1.19 eV above the valence-band top and 0.38 eV below the conduction-band bottom. It takes more than one electron at once (negative U), and there the charge 0 lies 0.11 eV higher.", "Counting from the valence-band top, the study from r²SCAN+rVV10's energies, in HSE06's gap of 1.6 eV, has (+1/−1) at 1.18 eV. That puts (+1/−1) 0.44 eV below HSE06's conduction-band bottom.", "At a charge of +1, it has 3 S at 2.49 to 2.53 Å, where Ge had 3 S at 2.44 Å. At a charge of −1, it has 3 S at 2.55 to 3.00 Å and 2 Ge at 2.80 to 3.07 Å, where Ge had 3 S at 2.44 Å (of which 1 S is now 3.32 Å away), and lies 0.7 Å off the site.", "The defect's own relaxation in DD-RSH-CAM gained 0.02 eV at +3, 0.01 eV at +1, 0.02 eV at 0 and 0.03 eV at −1.", "The following capture's numbers are only for information, and aren't settled, since one of its two states isn't counted as stable. At a charge of −1 the defect can capture a hole from the valence-band top, which frees 1.08 eV. The atoms then move, by 9.2 amu^½ Å in mass-weighted distance, and give 0.52 eV to phonons, so the emission peaks at 0.56 eV. Of that relaxation, 0.06 eV is the correction for the cell's size, mostly for the ions' polarisation beyond it. The motion and its forces are only those within the cell. By the forces that set off that motion, the phonons' mean energy is 15 meV, and so the Huang–Rhys factor is 35. That makes the band 0.20 eV wide at half its height in the cold, and 0.39 eV at 300 K. The two states' parabolas cross 0.15 eV up, which is the classical barrier to capture without light. Any error in DD-RSH-CAM's gap passes into these energies. This capture is at the level (0/−1), 1.08 eV above the valence-band top and 0.49 eV below the conduction-band bottom. That isn't among the levels above, since the state at a charge of 0 misses being stable by 0.11 eV where it comes nearest. In that state, with one unpaired electron, it has 3 S at 2.54 to 2.57 Å, where Ge had 3 S at 2.44 Å."]}, "run_times": ["HSE06 single point, with a search for lower states, in our DFT code, 2 runs (64 atoms): 176 to 265 s each on 8 vCPUs (AMD EPYC, Intel Xeon).", "HSE06 relaxation, with a search for lower states, in our DFT code, 5 runs (64 atoms): 109 to 777 s each on 8 vCPUs (AMD EPYC, Intel Xeon).", "HSE06 band edges of the host in our DFT code, 2 runs (16 atoms): 18 to 26 s each on 16 vCPUs (AMD EPYC).", "HSE06 relaxation of the host's own cell in our DFT code (16 atoms): 64 s on 8 vCPUs (Intel Xeon).", "DD-RSH-CAM single point, with a search for lower states, in our DFT code, 2 runs (64 atoms): 272 to 337 s each on 8 vCPUs (AMD EPYC).", "DD-RSH-CAM relaxation, with a search for lower states, in our DFT code, 5 runs (64 atoms): 144 to 744 s each on 8 vCPUs (AMD EPYC, Intel Xeon).", "DD-RSH-CAM band edges of the host in our DFT code, 2 runs (16 atoms): 22 to 32 s each on 16 vCPUs (AMD EPYC).", "DD-RSH-CAM relaxation of the host's own cell in our DFT code (16 atoms): 215 s on 8 vCPUs (Intel Xeon).", "HSE06 single point of a reference in our DFT code, 2 runs (2 atoms): 16 to 18 s each on 8 vCPUs (AMD EPYC).", "r²SCAN+rVV10 single point, with a search for lower states, in our DFT code, 3 runs (64 atoms): 96 to 114 s each on 8 vCPUs (AMD EPYC, Intel Xeon).", "r²SCAN+rVV10 single point of a reference in our DFT code, 2 runs (2 atoms): 3 to 10 s each on 8 vCPUs (AMD EPYC)."]}